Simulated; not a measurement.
{"reaction": "[Ge(OH)₄] + 2 H⁺ + 2 e⁻ ⇌ [Ge(OH)₂(H₂O)] + H₂O", "what": "Reduction of Ge(IV) with only water's ligands, at a net charge of 0, to Ge(II), with a proton for each electron", "about": "An equilibrium in water at 25 °C and infinite dilution, of the sort that decides what wet etches, cleans and polishes dissolve and keep in solution. A complex here has one central atom, and is given in its lowest form found, with whatever number of bound waters that has. Ions and ligands are crossed to fill series, so many of these species would really precipitate, polymerise or react further, or form too slowly to be seen, and none of that is considered.", "series": ["Reduction of M(IV) with only water's ligands, at a net charge of 0, to M(II), with a proton for each electron", "Reduction of Ge(IV) with only water's ligands, at a net charge of q, to Ge(II), with a proton for each electron"], "method": {"solvent": "There are two models of the water, both inside a continuum. The fuller one gives each solute 12 explicit outer waters, beyond any that are bound to its centre. The other has no outer waters. The continuum has no hydrogen bonds, and hydrates small or highly charged ions too weakly, so without outer waters a reaction that neutralises charge is often too favourable by many powers of ten.", "structures": "The learned potential OrbMol-v2, with a cheap continuum and corrections from DFT, searched the number of bound waters, the donors, the protons' places, the shape and the conformation. The lowest forms were then relaxed in B3LYP-D4 by PySCF, in C-PCM water with SMD's radii, with def2-SVP on H to F, def2-TZVP on heavier atoms (less the main groups' f functions), and diffuse functions on N, chalcogens and halogens. They were ranked by their free energy in ωB97M-V, the main method, less 8 kJ/mol for each bound water, which is our estimate of its gain from outer waters. The lowest was given outer waters, as were any close second and any likely form with one or two more bound waters, which may last only among outer ones. The lowest of those was then taken, by that method and the potential's vibrations, or by DFT's own where those were in doubt. It's used in every method. The model with no outer waters uses the form from which that cluster was begun, which needn't be its own lowest. Except under its clusters, a species is described below as it is with no outer waters.", "outer_waters": "The learned potential searched about 250 arrangements of the outer waters on that form, and B3LYP-D4 relaxed the whole of the likeliest cluster in which the solute keeps its protons and ligands. Its vibrations are from one-sided differences of DFT's forces, less the potential's estimate of their anharmonic error. A solute X has the chemical potential of X(H₂O)₁₂, less that of (H₂O)₁₂ at a twelfth of the liquid's concentration. One minimum so stands for the liquid's many arrangements. Bound waters may come off as it relaxes, which leaves more than 12 outer ones, and those further ones are subtracted at water's own chemical potential. The solute's conformation isn't searched again among the waters, so it may keep an inner hydrogen bond that they would really open. A free ligand, or an ion with only water's ligands, usually has the mean of two or three independent searches. Any CCSD(T) value with outer waters is ωB97M-V's, plus what CCSD(T) changes in the reaction without them, in which each proton is for this counted as H₃O⁺ less H₂O. There is none if a species has another form among the waters.", "free_energies": "All methods share the terms for nuclear motion: a rigid rotor with B3LYP-D4's unscaled harmonic vibrations, from differences of its forces, with Grimme's free-rotor entropy for modes under about 100 cm⁻¹. Small imaginary wavenumbers, which waters' nearly free turns often give, count as real. The terms include the spin's multiplicity and the symmetry number, which for a complex and its clusters is that of its donors on the nearest ideal polyhedron, halved if it's chiral and its ligand isn't. A linear complex has the whole molecule's, if that is larger. Other forms, conformers and orbital degeneracy aren't counted. Solutes are at 1 mol/L, and water is the pure liquid.", "energies": "Final energies are single points by PySCF, in the def2-TZVPD basis with density fitting, in SMD's continuum of water at 25 °C, with SMD18's radii for Br and I and at least 2 Å for each metal. Elements past Kr have def2's scalar-relativistic core potentials, and there is no other relativity, no spin–orbit coupling and no counterpoise correction. The second continuum is C-PCM, with 1.2 times the van der Waals radii (1.32 Å for H, and at least 2.4 Å for metals) and no surface tensions. The values in a vacuum are on the same structures. There most ions with two or more negative charges don't bind their last electrons, which only the basis holds in. CCSD(T) is a composite estimate of its basis limit in a vacuum, with ωB97M-V's solvation energy added: Hartree–Fock in quadruple zeta, MP2's correlation extrapolated from triple and quadruple zeta (both by PySCF), and Psi4's DLPNO-CCSD(T) less its local MP2 in triple zeta, with its normal cut-offs, but for a tight one on pairs and looser ones on triples. The bases are jun-cc-pV(n+d)Z for H, B to F and Al to Cl, cc-pwCVnZ for the d block, and aug-cc-pwCVnZ less its highest diffuse shell for the heavier p block, with core potentials from Cu on. The d block's outer cores and the heavier p block's d shells are correlated, and other cores are frozen. On 14 small reactions of ours, the local approximation was 0.014 eV (0.6% of their mean size) from canonical CCSD(T) on average, and at most 0.04 eV (3%), and bound every complex a little too weakly.", "water": "With outer waters, a water molecule's chemical potential is the step from (H₂O)₁₂ to (H₂O)₁₃, by the means of about 16 searches of each. Without them, it's that of one molecule in the continuum, at 55.34 mol/L.", "electrons": "The electron is at the standard hydrogen electrode, with H₂ gas at 1 bar calculated in the same method.", "properties": "Charges, spins and Wiberg's bond orders are of ωB97M-V's orbitals in SMD, in intrinsic atomic orbitals that are built on the free atoms' Hartree–Fock orbitals. The frontier levels are that calculation's too, where the lowest empty one is often a diffuse state, and the dipole is about the centre of mass.", "tests": "Of 464 species that were searched again with twice the starts, 13 came out over 14 kJ/mol lower with outer waters, which is 2.5 powers of ten in a constant, and 13 as much higher. The largest fall was 25 kJ/mol. Of 925 searches of outer waters on ions that had several, 1 ended over 25 kJ/mol above their middle one, or the lower of two. Such a stray is left out, but wouldn't be noticed in a complex with a ligand, which nearly always has only one. In 189 reactions with no outer waters, ωB97M-V/def2-QZVPPD was 2.9 kJ/mol from the main method on average (4.2% of their free energies' mean size). In 189 reactions with no outer waters, ωB97M-V by Psi4 was 0.9 kJ/mol from the main method on average (1.3% of their free energies' mean size).", "runs": "The runs below include those on rival forms, whose warnings needn't apply to the forms that are used."}, "results": [{"model": "with 12 outer waters", "equation": "[Ge(OH)₄] + 2 H⁺ + 2 e⁻ ⇌ [Ge(OH)₂(H₂O)] + H₂O", "known_error": "Against 76 potentials that were measured, or follow from measured constants, ωB97M-V's values with 12 outer waters were 0.20 V off on average (34% of their mean size), with a mean error of +0.12. The other methods' average misses were: PBE0-D3(BJ) 0.19, r²SCAN-D4 0.31, CCSD(T) 0.08 (on 12). Between like-charged cases that differ only in the ion or the ligand, the 104 changes were off by 35% of their measured mean size, and 96% of the 83 of 0.2 V or more had the right sign. Within one oxidation state, the 46 changes were off by 14% of their measured mean size, and 100% of the 35 of 0.2 V or more had the right sign. The check of ωB97M-V, whose marks were 0.3 V, 50% and 85%, was passed. For the 4 with this case's charges, the mean error was +0.08. For the 47 with only water's ligands, the mean error was +0.14, with a standard deviation of 0.27. Too few have this ion to give an error for those.", "scatter": "Independent searches of one solute's outer waters scatter by about 6 kJ/mol, which here is a standard deviation of about 0.03 in the value.", "standard potential against the hydrogen electrode, in V": {"ωB97M-V": -0.3, "PBE0-D3(BJ)": -0.29, "r²SCAN-D4": -0.36, "CCSD(T)": -0.29}, "agreement": "The 4 methods agree in sign, and span 0.07, or 23% of ωB97M-V's value. They share the structures and the model of the water, whose errors aren't in that spread."}, {"model": "with no outer waters", "equation": "[Ge(OH)₄] + 2 H⁺ + 2 e⁻ ⇌ [Ge(OH)₂(H₂O)] + H₂O", "known_error": "Against 76 potentials that were measured, or follow from measured constants, ωB97M-V's values with no outer waters were 0.47 V off on average (83% of their mean size), with a mean error of +0.43. The other methods' average misses were: PBE0-D3(BJ) 0.36, r²SCAN-D4 0.27, LC-ωPBE-D3(BJ) 0.44, CCSD(T) 0.29 (on 12). Between like-charged cases that differ only in the ion or the ligand, the 104 changes were off by 29% of their measured mean size, and 99% of the 83 of 0.2 V or more had the right sign. Within one oxidation state, the 46 changes were off by 18% of their measured mean size, and 100% of the 35 of 0.2 V or more had the right sign. The check of ωB97M-V, whose marks were 0.3 V, 50% and 85%, was missed. For the 4 with this case's charges, the mean error was +0.25. For the 47 with only water's ligands, the mean error was +0.43, with a standard deviation of 0.37. Too few have this ion to give an error for those.", "standard potential against the hydrogen electrode, in V": {"ωB97M-V": -0.28, "PBE0-D3(BJ)": -0.3, "r²SCAN-D4": -0.38, "LC-ωPBE-D3(BJ)": -0.41, "CCSD(T)": -0.27}, "agreement": "The 5 methods agree in sign, and span 0.14, or 50% of ωB97M-V's value. They share the structures and the model of the water, whose errors aren't in that spread.", "in_another_continuum": {"ωB97M-V in C-PCM": -0.29}}], "change_per_unit_of_pH_V": -0.059, "free_energy's_parts_kJ_per_mol, with H₂ as the reductant": {"ωB97M-V energy in a vacuum": 74.9, "ωB97M-V SMD solvation": -39.2, "B3LYP-D4 nuclear motion, with spin and symmetry": 18.3, "total with no outer waters": 54.0, "ωB97M-V change to the model with outer waters": 3.3, "total with 12 outer waters": 57.3}, "species": [{"species": "[Ge(OH)₄]", "spin": "singlet", "coordination_number": 4, "shape": "tetrahedral", "bonds_to_the_centre": [{"donor": "OH", "B3LYP-D4_lengths_Å": [1.774, 1.774, 1.774, 1.774], "ωB97M-V_bond_orders": [0.78, 0.78, 0.78, 0.78]}], "ωB97M-V_charges_e": {"Ge": 1.8, "OH, on average": -0.45}, "most_positive_proton": {"on": "O", "ωB97M-V_charge_e": 0.421, "B3LYP-D4_bond_length_Å": 0.971}, "ωB97M-V_levels_eV": {"highest filled": -11.522, "lowest empty": 0.445}, "ωB97M-V_dipole_D": 0.01, "ωB97M-V_SMD_solvation_energy_kJ_per_mol": -80.2, "CCSD_T1_diagnostic": 0.0129, "B3LYP-D4_zero_point_energy_kJ_per_mol": 140.5, "B3LYP-D4_symmetric_stretch_of_the_bonds_to_the_centre_cm⁻¹": 674, "symmetry_number": 12, "searched": {"relaxations by the learned potential": 264, "constitutions ranked by DFT": 5, "forms that DFT began to relax": 7}, "B3LYP-D4_harmonic_wavenumbers_cm⁻¹": "108 165 218 227 230 234 239 242 253 674 695 696 710 900 907 934 950 3775 3775 3777 3780", "B3LYP-D4_atoms_Å": "Ge 0.000 0.000 0.000; O 1.534 0.820 0.349; O -1.409 1.078 -0.019; O -0.096 -0.693 -1.630; O -0.022 -1.204 1.303; H 1.721 1.542 -0.273; H -1.517 1.558 0.819; H 0.625 -1.318 -1.809; H -0.810 -1.772 1.271", "its_clusters_with_outer_waters": [{"hydrogen_bonds_given_to_the_outer_waters": 4, "hydrogen_bonds_taken_from_them": 3, "ωB97M-V_charge_on_them_e": 0.18, "B3LYP-D4_bonds_to_the_centre_Å": {"OH": [1.765, 1.769, 1.777, 1.778]}, "ωB97M-V_chemical_potential_less_that_with_no_outer_waters_kJ_per_mol": 5.1}, {"hydrogen_bonds_given_to_the_outer_waters": 4, "hydrogen_bonds_taken_from_them": 5, "ωB97M-V_charge_on_them_e": 0.08, "B3LYP-D4_bonds_to_the_centre_Å": {"OH": [1.765, 1.768, 1.78, 1.783]}, "ωB97M-V_chemical_potential_less_that_with_no_outer_waters_kJ_per_mol": 11.3}, {"hydrogen_bonds_given_to_the_outer_waters": 4, "hydrogen_bonds_taken_from_them": 5, "ωB97M-V_charge_on_them_e": 0.08, "B3LYP-D4_bonds_to_the_centre_Å": {"OH": [1.767, 1.77, 1.775, 1.782]}, "ωB97M-V_chemical_potential_less_that_with_no_outer_waters_kJ_per_mol": 9.2}], "the_first_cluster's_B3LYP-D4_atoms_Å": "Ge 0.000 0.000 0.000; O 1.304 0.850 0.858; O -1.424 1.013 -0.245; O 0.427 -0.501 -1.642; O -0.260 -1.389 1.080; H 1.518 1.737 0.467; H -1.738 1.446 0.598; H 1.046 -1.276 -1.645; H -0.876 -2.114 0.742; O 0.241 -0.982 3.719; H 1.212 -0.871 3.595; H -0.065 -1.143 2.793; O 1.998 -2.732 -1.516; H 2.841 -2.816 -1.985; H 2.200 -2.810 -0.545; O -2.320 2.158 2.018; H -1.677 1.989 2.756; H -2.361 3.122 1.936; O 2.127 -2.859 1.169; H 1.253 -2.409 1.210; H 1.946 -3.798 1.423; O 2.831 -0.588 2.709; H 2.383 0.000 2.060; H 2.804 -1.463 2.268; O -0.486 -3.395 4.779; H -0.169 -2.516 4.446; H 0.276 -3.779 5.239; O -1.068 -4.914 2.610; H -1.643 -5.641 2.894; H -0.895 -4.370 3.425; O -1.717 -3.437 0.348; H -1.186 -3.837 -0.384; H -1.548 -4.004 1.135; O 1.506 -5.454 1.816; H 1.494 -6.004 1.017; H 0.557 -5.359 2.076; O -0.186 -4.400 -1.735; H 0.646 -3.869 -1.717; H 0.100 -5.319 -1.622; O 1.857 3.271 -0.232; H 2.798 3.503 -0.190; H 1.407 3.990 0.240; O -0.575 1.621 4.044; H -0.272 0.682 3.955; H 0.229 2.151 3.935"}, {"species": "[Ge(OH)₂(H₂O)]", "spin": "singlet", "coordination_number": 3, "shape": "trigonal pyramidal", "bonds_to_the_centre": [{"donor": "OH", "B3LYP-D4_lengths_Å": [1.857, 1.859], "ωB97M-V_bond_orders": [0.78, 0.78]}, {"donor": "H₂O", "B3LYP-D4_lengths_Å": [2.29], "ωB97M-V_bond_orders": [0.3]}], "ωB97M-V_charges_e": {"Ge": 0.88, "OH, on average": -0.52, "H₂O": 0.17}, "most_positive_proton": {"on": "O", "ωB97M-V_charge_e": 0.432, "B3LYP-D4_bond_length_Å": 0.973}, "ωB97M-V_levels_eV": {"highest filled": -9.007, "lowest empty": 1.053}, "ωB97M-V_dipole_D": 6.39, "ωB97M-V_SMD_solvation_energy_kJ_per_mol": -88.5, "CCSD_T1_diagnostic": 0.015, "B3LYP-D4_zero_point_energy_kJ_per_mol": 131.6, "symmetry_number": 1, "searched": {"relaxations by the learned potential": 264, "constitutions ranked by DFT": 8, "forms that DFT began to relax": 6}, "other_forms": [{"form": "[Ge(OH)₂(H₂O)₂]", "spin": "singlet", "shape": "seesaw", "donors": {"OH": 2, "H₂O": 2}, "free_energy_above_it_with_no_outer_waters_kJ_per_mol": {"ωB97M-V": 15.8, "PBE0-D3(BJ)": 16.5, "r²SCAN-D4": 15.8, "LC-ωPBE-D3(BJ)": 18.6}}, {"form": "[Ge(OH)₂]", "spin": "singlet", "shape": "bent", "donors": {"OH": 2}, "free_energy_above_it_with_no_outer_waters_kJ_per_mol": {"ωB97M-V": 2.5, "PBE0-D3(BJ)": 3.6, "r²SCAN-D4": 7.5, "LC-ωPBE-D3(BJ)": 2.1}}], "B3LYP-D4_harmonic_wavenumbers_cm⁻¹": "107 150 171 192 266 286 331 459 536 559 577 822 871 1575 3719 3789 3790 3801", "B3LYP-D4_atoms_Å": "Ge 0.000 0.000 0.000; O -1.217 -1.305 -0.520; O 1.673 -1.545 0.238; O -0.462 -0.287 1.776; H 2.194 -1.656 -0.576; H -1.266 -1.361 -1.487; H 0.009 0.330 2.357; H 1.323 -2.432 0.440", "its_clusters_with_outer_waters": [{"hydrogen_bonds_given_to_the_outer_waters": 3, "hydrogen_bonds_taken_from_them": 3, "ωB97M-V_charge_on_them_e": 0.0, "B3LYP-D4_bonds_to_the_centre_Å": {"OH": [1.871, 1.878], "H₂O": [2.085]}, "ωB97M-V_chemical_potential_less_that_with_no_outer_waters_kJ_per_mol": 1.3}, {"hydrogen_bonds_given_to_the_outer_waters": 4, "hydrogen_bonds_taken_from_them": 4, "ωB97M-V_charge_on_them_e": 0.0, "B3LYP-D4_bonds_to_the_centre_Å": {"OH": [1.865, 1.887], "H₂O": [2.127]}, "ωB97M-V_chemical_potential_less_that_with_no_outer_waters_kJ_per_mol": 4.3}], "the_first_cluster's_B3LYP-D4_atoms_Å": "Ge 0.000 0.000 0.000; O -1.631 -0.422 -0.829; O 0.588 -1.991 0.194; O -0.805 0.005 1.689; H 0.855 -2.361 -0.706; H -1.518 -0.357 -1.804; H -0.232 0.447 2.335; H -0.099 -2.630 0.572; O 1.232 -2.886 -2.216; H 1.469 -2.073 -2.718; H 0.375 -3.164 -2.619; O -1.242 -3.672 1.118; H -1.669 -3.127 1.829; H -1.852 -3.576 0.349; O -2.257 -1.915 2.939; H -3.189 -1.666 2.732; H -1.722 -1.196 2.518; O 2.582 1.392 -1.921; H 2.390 2.304 -2.193; H 1.928 1.204 -1.217; O 1.618 -0.511 -3.633; H 2.019 0.215 -3.090; H 2.107 -0.521 -4.470; O -5.282 -1.993 -1.623; H -5.358 -1.862 -2.580; H -4.398 -2.420 -1.491; O -4.807 -1.086 2.213; H -4.604 -0.583 1.381; H -5.152 -0.423 2.831; O -1.119 -0.537 -3.594; H -0.141 -0.435 -3.693; H -1.519 0.042 -4.260; O -4.243 0.163 -0.151; H -3.285 0.026 -0.353; H -4.697 -0.489 -0.732; O -2.765 -2.917 -1.061; H -2.376 -2.020 -0.896; H -2.306 -3.203 -1.887; O -1.276 -3.289 -3.334; H -1.322 -2.343 -3.603; H -1.479 -3.824 -4.136; O -1.843 -4.893 -5.519; H -2.696 -4.688 -5.933; H -1.198 -4.805 -6.238"}], "run_times": ["a search by a learned potential (OrbMol-v2, with a cheap continuum), with single points by B3LYP-D4 in C-PCM water in PySCF, 3 runs (3 to 12 atoms): 18 to 79 s each on 8 vCPUs (AMD EPYC, Intel Xeon).", "relaxation of the likeliest forms by B3LYP-D4 in C-PCM water, in PySCF, 4 runs (3 to 12 atoms): 17 to 229 s each on 4 vCPUs (AMD EPYC).", "a search by a learned potential (OrbMol-v2, with a cheap continuum), with single points and forces by B3LYP-D4 in C-PCM water in PySCF, 2 runs (11 to 15 atoms): 88 to 105 s each on 8 vCPUs (AMD EPYC).", "vibrations by B3LYP-D4 in C-PCM water, in PySCF, 6 runs (2 to 11 atoms): 5 to 207 s each on 4 vCPUs (AMD EPYC).", "def2-TZVPD single points in PySCF, in four functionals in SMD water, and in ωB97M-V also in C-PCM and a vacuum, 10 runs (2 to 11 atoms): 5 to 127 s each on 4 vCPUs (AMD EPYC, Intel Xeon).", "a search for forms with more bound waters by a learned potential (OrbMol-v2, with a cheap continuum), with single points by B3LYP-D4 in C-PCM water in PySCF (15 atoms): 37 s on 8 vCPUs (Intel Xeon).", "a search of outer waters by a learned potential (OrbMol-v2, with a cheap continuum), 7 runs (44 to 47 atoms): 474 to 851 s each on 32 vCPUs (AMD EPYC, Intel Xeon).", "relaxation with outer waters by B3LYP-D4 in C-PCM water, in PySCF, 7 runs (44 to 47 atoms): 354 to 1,055 s each on 16 vCPUs (AMD EPYC).", "vibrations with outer waters by B3LYP-D4 in C-PCM water, in PySCF, 5 runs (44 to 45 atoms): 1,318 to 2,184 s each on 32 vCPUs (AMD EPYC).", "def2-TZVPD single points in PySCF, in three functionals in SMD water, 7 runs (44 to 47 atoms): 491 to 1,460 s each on 16 vCPUs (AMD EPYC, Intel Xeon).", "relaxation by B3LYP-D4 in C-PCM water, in PySCF (2 atoms): 17 s on 4 vCPUs (AMD EPYC)."]}